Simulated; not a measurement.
{"formula": "CaLaAgSe3", "space_group": "P2_1/m", "property": "Bader charges", "method": {"name": "r²SCAN+rVV10, with Bader's analysis of the density", "program": "our DFT code", "known_error": "In our tests on over 100 crystals, our DFT code's and VASP's mean charges of an element differed by 0.01 e in the median, and by about 0.3 e at most, in perchlorates, where our DFT code's match a calculation with all the electrons."}, "notes": ["Sites are numbered by element in the order of the structure's list, and are given only where an element's atoms differ by 0.05 e or more.", "A Bader charge is not an oxidation state: in a salt it's usually smaller, and in an alloy it also counts how the atoms share the space.", "Our own script averages the atoms' charges, and gives any maximum of the density on a bond between two like atoms of a non-metal or metalloid to those atoms.", "The remaining notes are on the crystal's structure and ground state.", "r²SCAN+rVV10 puts Cu's and Ag's filled d levels too high, so such a compound's gap is typically 0.6 to 1.1 eV too narrow, and can close."], "caution": "The crystal's structure or ground state is in some doubt; see the notes after the results.", "structure": {"cell": {"a": 8.486, "b": 4.165, "c": 9.228, "beta": 101.42}, "sites": [["Ag", "2e", 0.0893, 0.25, 0.0773], ["Ca", "2e", 0.1843, 0.25, 0.732], ["La", "2e", 0.6735, 0.25, 0.6779], ["Se", "2e", 0.0833, 0.25, 0.364], ["Se", "2e", 0.5839, 0.25, 0.3421], ["Se", "2e", 0.7493, 0.25, 1.0081]], "relaxed_in": "r²SCAN+rVV10", "starting_structure": "a calculated one from the Open Quantum Materials Database"}, "values": {"mean_charges_e": {"Ag": 0.12, "Ca": 1.54, "La": 1.82, "Se": -1.16}, "charges_of_unlike_sites_e": {"Se1": -1.21, "Se2": -1.32, "Se3": -0.94}, "mean_basin_volumes_Å3": {"Ag": 19.7, "Ca": 14.8, "La": 21.5, "Se": 34.7}}, "ground_state": {"method": "r²SCAN+rVV10", "program": "our DFT code", "energy_above_hull_meV_per_atom": 87, "magnetic_order": "none"}, "notes_on_the_results": {"notes": ["The remaining notes are on the crystal's structure and ground state.", "The crystal's relaxation moved far from the starting structure."]}, "run_times": {"this_property": ["Our DFT code, r²SCAN+rVV10 single point with Bader charges (12 atoms, 120 k-points): 15 s on 16 vCPUs (AMD EPYC)."]}}